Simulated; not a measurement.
{"formula": "Cu3GeF8", "space_group": "C222", "property": "magnetocrystalline anisotropy and orbital moments", "method": {"name": "r²SCAN with spin–orbit coupling, by second variation with a local stand-in for r²SCAN's exchange–correlation kernel in the spins' response", "program": "dft", "known_error": "On 20 ferromagnetic metals in our tests, given their measured structures and orders, it had the measured easy direction for 15 and the anisotropy constant within a factor of two for 10, but another order can reverse its sign."}, "notes": ["These values belong to the calculated collinear order, which may well not be the real one, and another order would have others.", "The finest k-mesh has 2,400 points, with 98 empty bands and a smearing of 0.1 eV.", "An element's sites are numbered as they come in the structure.", "The remaining notes are on the crystal's structure and ground state.", "r²SCAN+U can choose the wrong magnetic order, or give one to a crystal that really has none."], "caution": "Some of these results are doubtful; see the notes after them.", "structure": {"cell": {"a": 5.324, "b": 9.936, "c": 6.221}, "sites": [["Cu", "2a", 0, 0, 0], ["Cu", "4k", 0.25, 0.25, 0.7666], ["Ge", "2d", 0, 0, 0.5], ["F", "4g", 0, 0.1913, 0], ["F", "4h", 0, 0.1841, 0.5], ["F", "8l", 0.2354, 0.0064, 0.7071]], "relaxed_in": "r²SCAN+U (U = 3 eV on Cu)", "starting_structure": "a calculated one from the Alexandria database"}, "values": {"anisotropy_constant_MJ_per_m3": null}, "ground_state": {"method": "r²SCAN+U", "program": "dft", "energy_above_hull_meV_per_atom": 116, "magnetic_order": "ferromagnetic"}, "notes_on_the_results": {"notes": ["None of the figures below is given as a value, since it is an oxide or a halide that comes out as a metal, which is often false and then spoils the anisotropy.", "Spin–orbit coupling is added to the collinear state by second variation. In r²SCAN the spin moments within atomic spheres are Cu1 0.41, Cu2 0.23, F1 0.05 μB. This calculation leaves out the U, so its moments and gap differ from the ground state's. The net spin moment gives μ₀M = 0.07 T.", "The easiest direction comes out as c. Spins along a cost 0.270 meV per magnetic atom more, and along b, the hardest, 0.703. The barrier between the first two is K = 0.263 MJ/m³, to within about 0.162 from the k-points and their smearing.", "Orbital moments within atomic spheres, in second variation, with the spins along c and then along a, and positive where parallel to the atom's spin: Cu1 0.062 and 0.081; Cu2 0.026 and 0.036; F1 −0.003 and −0.003 μB.", "The remaining notes are on the crystal's structure and ground state.", "The lowest calculated mixture of competing phases rests on the fitted energy of Cu, with which that metal's compounds are usually off by 0.1 eV for each of its atoms, and seldom by over 0.3. Alloys and other metal-rich compounds of Cu are left out in r²SCAN+U, and one of them might lower the mixture.", "The ground state's Fermi level lies about 0.2 eV below a gap of about 1.1 eV, with 1 hole between them for every 12 atoms.", "The crystal comes out as a metal with its U, which suits insulators: a U favours moments, and an order of charges or orbitals that would open a gap can be missed."]}, "run_times": {"this_property": ["r²SCAN single point with force-theorem magnetic anisotropy, 4 runs (12 atoms, 300 k-points, spin-polarised): from 66 s to 3.2 min (2,400-point k-mesh for the non-self-consistent bands) on 16 vCPUs (AMD EPYC), summing to 8.6 min.", "pymatgen, Ewald sums of magnetic dipoles: 1 s on 4 vCPUs (AMD EPYC).", "Together these used 2.3 vCPU-hours."]}}